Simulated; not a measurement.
{"formula": "CdSe", "space_group": "R3m", "property": "Pockels effect", "method": {"name": "r²SCAN perturbation theory for χ⁽²⁾, the Raman tensors and the Born charges, and r²SCAN+rVV10 finite displacements for the vibrations at Γ, in a clamped cell at 0 K and at low optical frequency", "program": "The DFT code, with our own scripts for combining those by Veithen, Gonze and Ghosez's formula", "known_error": "In our tests on three crystals whose gaps in r²SCAN are under 1.5 eV, CdSe's r was 0.9 times the measured one, GaAs's 1.4 times, and CuCl's had the wrong sign."}, "notes": ["r is in Voigt's notation, with x along a and z along c. Symmetry gives the entries that aren't listed, and all change sign in the inverted crystal.", "Each largest value is over all polarisations of the light and directions of the field. The field's sense, which isn't given, is the one that makes r positive, and its parts' signs follow that.", "A field E changes the refractive index n by −n³rE/2."], "caution": "The crystal's structure or ground state is in some doubt; see the notes after the results.", "values": {"largest_r_pm_per_V": 4.2, "largest_n3r_pm_per_V": 68.7, "largest_n3r_over_the_permittivity_along_the_field_pm_per_V": 6.94, "of_the_largest_r": {"light_polarised": "along c", "field": "along c", "electrons_part_pm_per_V": 3.23, "ions_part_pm_per_V": 0.97, "clamped_permittivity_along_the_field": 9.9, "vibrations_that_give_most": [{"frequency_cm-1": 166, "part_pm_per_V": 0.97, "kinetic_energy": "59% on Se and 41% on Cd"}]}, "r_pm_per_V": {"r33": -4.2, "r13": 2.03, "r51": 1.99, "r22": -1.1}, "electrons_parts_pm_per_V": {"r33": -3.23, "r13": 1.57, "r51": 1.56, "r22": -0.9}, "ions_parts_pm_per_V": {"r33": -0.97, "r13": 0.45, "r51": 0.43, "r22": -0.2}, "refractive_indices_for_light_polarised": {"across c": 2.529, "along c": 2.539}}, "measured": ["Measured on CdSe (P63mc): refractive index 2.54 (single crystal, at 1060 nm, in the basal plane, 293 K).", "Measured on CdSe (P63mc): refractive index 2.5008 (at 1600 nm, along c, 298 K).", "Measured on CdSe (hexagonal, P63mc): refractive index 2.4331 (single crystal, at 10000 nm, in the basal plane, 298 K).", "Measured on CdSe (P63mc): refractive index 2.6607 (at 800 nm, along c, 298 K).", "Measured on CdSe (P63mc): refractive index 2.45 (single crystal, in the basal plane).", "Measured on CdSe (hexagonal, 6mm, P63mc): refractive index 2.452 (single crystal, at 10000 nm, along c)."], "structure": {"cell": {"a": 4.315, "c": 31.698}, "sites": [["Cd", "3a", 0, 0, 0], ["Cd", "3a", 0, 0, 0.2222], ["Cd", "3a", 0, 0, 0.4445], ["Se", "3a", 0, 0, 0.0835], ["Se", "3a", 0, 0, 0.3056], ["Se", "3a", 0, 0, 0.5279]], "relaxed_in": "r²SCAN+rVV10", "starting_structure": "a calculated one from the Alexandria database"}, "ground_state": {"method": "r²SCAN+rVV10", "program": "dft", "energy_above_hull_meV_per_atom": 0, "magnetic_order": "none"}, "notes_on_the_results": {"notes": ["The electrons' response keeps r²SCAN's own gap, which is about 1.1 eV on its k-mesh, though a mesh can miss the band edges. The cell is clamped, as above its acoustic resonances, so the part that a piezoelectric strain adds is left out.", "The product n³r is largest for about the same light and field as r.", "The ratio of n³r to the clamped permittivity along the field is largest for about the same light and field as r.", "The remaining notes are on the crystal's structure and ground state.", "At its size, the gap in r²SCAN+rVV10 is typically 20 to 40% too narrow, by our tests, and can be under half the real one."]}, "run_times": {"this_property": ["r²SCAN DFPT Raman tensors and χ⁽²⁾ with their ground state (6 atoms, 64 k-points, 800-point k-mesh for the density and further k-points of its own for the field's response): 12 min on 16 vCPUs (AMD EPYC).", "r²SCAN+rVV10 finite-difference Γ-point phonons with their ground state (6 atoms, 147 k-points): 40 s on 16 vCPUs (AMD EPYC).", "r²SCAN DFPT permittivity and Born charges with their ground state (6 atoms, 147 k-points, 784-point k-mesh for the density and further k-points of its own for the field's response): 79 s on 16 vCPUs (AMD EPYC).", "Together these used 3.8 vCPU-hours."]}}